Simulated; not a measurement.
{"formula": "MoFeRuZn", "space_group": "F-43m", "property": "magnetic ground state among collinear orders", "method": {"name": "r²SCAN", "program": "dft", "known_error": "On metals of V to Ni other than oxides and halides in our tests, it told rightly whether a magnet has a net moment or is an antiferromagnet in 82 of 96, made strong magnets' net moments 14% too large on average, and gave moments to 13 of 22 that have no magnetic order. Its competing phases and elements may have used any of our builds. Put on one zero, their energies agreed within 0.13 meV per atom in nine of ten, but about one magnetic run in fifty ended in another state."}, "notes": ["The moments are spins alone, and a site's is that within a sphere whose radius is about 0.4 of its atom's shortest bond.", "r²SCAN puts the magnetic metals Cr, Fe and Co too low in energy beside many of their compounds, so one that has been made can seem unstable, most of all where that element is among its competing phases.", "Plain r²SCAN's moments in the antiferromagnetic metals that we tested were about right where the measured ones are large, but 1 to 2 μB too high where those are about 2 μB or less. Plain r²SCAN also gives moments, small or large, to many metals that have no magnetic order."], "caution": "Some of these results are doubtful; see the notes after them.", "structure": {"cell": {"a": 6.019}, "sites": [["Mo", "4a", 0, 0, 0], ["Fe", "4c", 0.25, 0.25, 0.25], ["Ru", "4d", 0.75, 0.75, 0.75], ["Zn", "4b", 0.5, 0.5, 0.5]], "relaxed_in": "r²SCAN", "starting_structure": "a calculated one from the Open Quantum Materials Database"}, "values": {"magnetic_order": "antiferromagnetic", "kind_of_order_is_decided_in_this_method": true, "net_moment_μB_per_formula_unit": 0.0, "site_moments_μB": {"Fe": [2.67, -2.67], "Ru": [0.46, -0.46]}}, "ground_state": {"method": "r²SCAN", "program": "dft", "energy_above_hull_meV_per_atom": 127}, "notes_on_the_results": {"notes": ["Spins are opposed in 2/3 of the Fe–Fe pairs at 4.26 Å and in none at 6.02 Å. The spins form alternating (100) layers, 3.0 Å apart.", "This is the lowest state found from five collinear starts. With the two compared states relaxed and with the full k-points, this state lies 327 meV per Fe below parallel spins.", "In its magnetic order, a distortion strains the crystal by up to 0.4%, which is averaged out in the structure that is given."]}}